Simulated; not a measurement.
{"step": "CH2CHCH2* → CH2CHCH* + H*", "face": "Ni(111)", "about": "Part of a network of reactions for the thermal atomic layer deposition of Ni on itself. The slab was cut from the crystal at rev-vdW-DF2's lattice (a = 3.497 Å), and is 6.1 Å thick, with its lowest 50% of atoms held. It's a magnet in rev-vdW-DF2, with up to 0.7 μB on an atom, and the learned potentials that proposed its structures take no spin. In rev-vdW-DF2's tests of this slab with Cl, CO and an adatom, a finer k-mesh than the energies' moved an energy of adsorption by up to 0.01 eV (0.8%), a wider cell (where the site was the same) by 0.007 eV (0.4%), and more held layers by 0.01 eV (0.6%), where the percentages are of those energies' mean size. r²SCAN+rVV10 makes the clean slab a stronger magnet than rev-vdW-DF2 does (0.81 μB an atom against 0.65), and can stand apart on it: counted from CH₄ and H₂, it puts a C atom 0.48 eV higher, against at most 0.13 on the pure metals without spin.", "method": "Plane-wave PAW DFT in our DFT code. rev-vdW-DF2 made the structures and vibrations, from starts that learned potentials proposed, and r²SCAN+rVV10, optB88-vdW and RPBE are single points on those structures. optB88-vdW is close kin to rev-vdW-DF2, so their agreement shows little, and RPBE has no dispersion, so it binds large fragments too weakly. A star marks what is adsorbed. Each fragment is alone in its cell on a clean face, where a film that grows is crowded and rough. Energies are electronic, with no zero-point energy unless they say so. The slab is Ni64, with its lowest 32 atoms held, in a cell of 0.85 nm² by 22.5 Å, with a dipole correction. Its k-mesh is 2×2 shifted for structures and 3×3 shifted for energies, which are extrapolated from a Gaussian smearing of 0.2 eV. Each energy had a search for lower electronic states. rev-vdW-DF2's also tested for a magnet, and the other methods have spin only where it found one. Wavenumbers are with the slab held still, so by the reduced mass the stretch of a bond to one of its atoms is too low, by up to about half where that atom is much the lighter. Reactants and products are each at their lowest found, and apart, from runs that aren't among those timed here. Atoms count as bonded within 1.22 times the sum of their covalent radii plus 0.1 Å, and hollows of different stacking aren't told apart.", "search": "The learned potential PET-MAD began 18 scans and 40 guesses with the bonds half made, and refined the lowest, which it also tried at 24 other places. Another learned potential climbed from 32 copies of the lowest tops. DFT tried 3 of the lowest paths, and a lower one may exist. Moves between sites and conformers are taken to be faster than the step. One calculator jumped between all these structures, which is the likely cause of any warning on its trajectory's energy.", "known_errors": ["Against 15 barriers of small molecules on Ru, Rh, Ir and NiAl, derived from measurements (three are those of functionals that match molecular beams, one of them RPBE), the mean absolute error was 0.41 eV (46% of the mean size) in rev-vdW-DF2, 0.50 (55%) in r²SCAN+rVV10, 0.35 (39%) in optB88-vdW and 0.16 (18%) in RPBE. On average rev-vdW-DF2 put the 7 from the gas 0.56 eV (77%) too low, the 5 splittings on the surface 0.29 eV (31%) too low and the 3 recombinations 0.28 eV (22%) too high. In rev-vdW-DF2, 29 differences between them of over 0.2 eV (0.87 on average) were 58% off, and 86% had the right sign. So rev-vdW-DF2 missed our pass mark (0.2 eV and 25%, with differences under 50% off and 85% right in sign). RPBE met it. Trends between faces are barely tested. No measured case had a halogen, a precursor or a large ligand, or was on Mo or a silicide.", "A random 162 steps were searched again on PET-MAD alone, about three times as hard and from another seed. In rev-vdW-DF2 its top was over 0.1 eV lower (about 14% of a typical barrier) in 24, and that much higher in 11. Only 10 of the lower ones were converged saddles that lead to the products, and those were at most 0.5 eV lower.", "As a test of the program alone, VASP made r²SCAN+rVV10 single points on the same structures for 1099 steps of smaller fragments without spin. Its barriers differed from our DFT code's by a mean 0.004 eV (0.6% of their mean size), and by at most 0.03."], "outcome": "The top is a saddle that was converged on DFT's forces, with a negative curvature along its mode. DFT relaxations from its two sides gave the structures before and after it. Those could stop at 0.05 eV/Å, so either may be a shelf and no true minimum.", "top_above_the_reactants_eV": {"rev-vdW-DF2": 0.55, "r²SCAN+rVV10": 0.59, "optB88-vdW": 0.6, "RPBE": 0.62, "range": "0.07 eV, 12% of their mean size (0.05 eV without RPBE)"}, "reaction_energy_eV": {"rev-vdW-DF2": 0.0, "r²SCAN+rVV10": 0.01, "optB88-vdW": 0.04, "RPBE": 0.07, "range": "0.07 eV, of values near zero (0.04 eV without RPBE)", "signs": "too near zero to tell"}, "rates": {"about": "By transition-state theory, at kT/h over the highest in free energy of the top and the two sides, with no tunnelling, diffusion or count of equivalent paths. Where two fragments meet, a constant is per site, and is to be multiplied by both coverages. The adsorbate's atoms vibrate harmonically on a rigid slab, with imaginary modes and those under 50 cm⁻¹ raised to that, which understates the entropy of what is loosely bound.", "°C": [200, 300, 400], "forward": {"rev-vdW-DF2_zero_point_change_to_the_top_eV": -0.14, "rev-vdW-DF2_prefactor_over_the_top_at_300_°C_per_s": "6.2e+12", "log10_rate_constant_per_s": {"rev-vdW-DF2": [8.3, 9.1, 9.7], "r²SCAN+rVV10": [7.9, 8.8, 9.4], "optB88-vdW": [7.8, 8.7, 9.4], "RPBE": [7.5, 8.5, 9.2], "range": [0.8, 0.6, 0.5], "range_without_RPBE": [0.5, 0.4, 0.3]}}, "backward": {"rev-vdW-DF2_zero_point_change_to_the_top_eV": -0.02, "rev-vdW-DF2_prefactor_over_the_top_at_300_°C_per_s": "1.6e+13", "log10_rate_constant_per_s": {"rev-vdW-DF2": [7.5, 8.5, 9.3], "r²SCAN+rVV10": [7.2, 8.3, 9.1], "optB88-vdW": [7.4, 8.5, 9.2], "RPBE": [7.5, 8.5, 9.3], "range": [0.3, 0.2, 0.2], "range_without_RPBE": [0.3, 0.2, 0.2]}}}, "in_rev-vdW-DF2": {"apart": {"CH2CHCH2*": "C to 3 Ni (×2); C to 1 Ni", "CH2CHCH*": "C to 3 Ni (×2); C to 1 Ni; H to 1 Ni", "H*": "H to 3 Ni"}, "along_the_path": {"before": {"eV_against_the_top_on_the_structures_mesh": -0.56, "parting_C1–H3_Å": 1.13, "bonded": "C to 3 Ni (×2); C to 1 Ni"}, "top": {"eV_against_the_top_on_the_structures_mesh": 0.0, "parting_C1–H3_Å": 1.75, "bonded": "C to 3 Ni (×2); H to 1 Ni (×2); C to 1 Ni"}, "after": {"eV_against_the_top_on_the_structures_mesh": -0.54, "parting_C1–H3_Å": 2.88, "bonded": "C to 3 Ni (×2); H to 3 Ni; C to 1 Ni; H to 1 Ni"}}, "at_the_top": {"bonds_to_the_slab_Å": {"C1–Ni(s)": [1.9, 2.1, 2.11], "H3–Ni(s)": [1.49], "C4–Ni(s)": [2.0], "C6–Ni(s)": [2.1, 2.2, 2.3], "H8–Ni(s)": [1.82]}, "own_bonds_Å": {"C1–H2": 1.11, "C1–C4": 1.43, "C4–H5": 1.1, "C4–C6": 1.45, "C6–H7": 1.1, "C6–H8": 1.14}, "bader_charge_e": -0.51, "bader_charges_e": {"C1": -0.32, "H2": 0.06, "H3": -0.05, "C4": -0.09, "H5": 0.05, "C6": -0.26, "H7": 0.05, "H8": 0.03}, "work_function_eV": {"clean": 5.33, "with_it": 4.52}, "d_band_centre_of_the_bonded_atoms_when_clean_eV": -1.46, "moment_of_the_cell_μB": {"clean": 41.45, "with_it": 40.06}, "largest_move_of_a_slab_atom_Å": 0.12, "wavenumbers_cm-1": "769i 124 184 235 299 332 439 450 550 628 750 844 947 996 1021 1122 1183 1323 1353 1859 2525 2845 2941 3027", "structure_Å": "C1 0.00 0.00 1.49; H2 -0.69 0.65 2.07; H3 1.51 0.90 1.53; C4 0.15 -1.32 2.02; H5 -0.59 -1.69 2.73; C6 1.30 -2.16 1.69; H7 1.35 -3.11 2.25; H8 2.29 -1.61 1.83; Ni(s) -0.20 -1.53 0.06; Ni(s) -1.39 0.65 0.04; Ni(s) 1.12 0.68 0.11; Ni(s) 1.11 -3.63 0.08; Ni(s) 2.40 -1.53 0.02"}}, "run_times": ["a search for a fragment's poses with the learned potential PET-MAD (72 atoms): 716 s on 16 vCPUs (Intel Xeon).", "a search for a step's saddles with the learned potential PET-MAD (72 atoms): 265 s on 16 vCPUs (Intel Xeon).", "rev-vdW-DF2 search for a saddle and its ends in our DFT code, with the learned potential PET-MAD choosing the steps (72 atoms): 1,098 s on 16 vCPUs (AMD EPYC).", "rev-vdW-DF2 relaxation of a slab in our DFT code (64 atoms): 78 s on 16 vCPUs (AMD EPYC).", "rev-vdW-DF2 single point on a slab in our DFT code, with a search for lower electronic states, 3 runs (64 to 72 atoms): 136 to 168 s each on 16 vCPUs (AMD EPYC, Intel Xeon).", "r²SCAN+rVV10 single point on a slab in our DFT code, with a search for lower electronic states, 2 runs (64 to 72 atoms): 550 to 786 s each on 16 vCPUs (Intel Xeon).", "optB88-vdW single point on a slab in our DFT code, with a search for lower electronic states, 2 runs (64 to 72 atoms): 158 to 171 s each on 16 vCPUs (AMD EPYC, Intel Xeon).", "RPBE single point on a slab in our DFT code, with a search for lower electronic states, 2 runs (64 to 72 atoms): 132 to 316 s each on 16 vCPUs (AMD EPYC, Intel Xeon).", "searches for saddles and their ends with a learned potential, and not DFT (72 atoms): 15 s on one shared H100.", "rev-vdW-DF2 force constants of an adsorbate by finite differences in our DFT code, 2 runs (72 atoms): 384 to 1,703 s each on 16 vCPUs (AMD EPYC, Intel Xeon)."]}